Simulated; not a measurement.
{"formula": "AgScSe2", "space_group": "P2_12_12_1", "property": "band gap under pressure", "method": {"name": "r²SCAN, from cells of slightly less and more volume with the shape and atoms relaxed, at 0 K", "program": "dft", "known_error": "In our tests of r²SCAN on nine mostly stiff crystals without moments, the gap's dE/d ln V was on average 1.0 eV from the measured one and its dE/dP 7 meV per GPa, though a soft crystal's error per GPa can be many times that."}, "notes": ["The remaining notes are on the crystal's structure and ground state.", "A real form can lie above another if it is made at high pressure or temperature. DFT can also misrank two forms, as r²SCAN puts rutile above anatase, and hcp Co above bcc.", "r²SCAN puts Cu's and Ag's filled d levels too high, so such a compound's gap is typically 0.6 to 1.1 eV too narrow, and can close."], "caution": "The crystal's structure or ground state is in some doubt; see the notes after the results.", "values": {"gap_slope_with_pressure_meV_per_GPa": -40.1, "gap_slope_with_log_volume_eV": 2.55, "least_direct_gap_slope_with_log_volume_eV": 2.55, "hydrostatic_bulk_modulus_GPa": 63.6}, "structure": {"cell": {"a": 3.988, "b": 6.775, "c": 13.224}, "sites": [["Ag", "4a", 0.0245, 0.2133, 0.3811], ["Sc", "4a", 0.2254, 0.7196, 0.3698], ["Se", "4a", 0.224, 0.5765, 0.7252], ["Se", "4a", 0.2303, 0.9709, 0.531]], "relaxed_in": "r²SCAN", "starting_structure": "a calculated one from the Materials Project"}, "ground_state": {"method": "r²SCAN", "program": "dft", "energy_above_hull_meV_per_atom": 18, "band_gap_eV": 1.08, "magnetic_order": "none"}, "notes_on_the_results": {"notes": ["With 2% less and more volume (steps of 0.02 in ln V), and the shape and atoms relaxed, the pressure changes by +1.31 and −1.23 GPa, which is a bulk modulus of 63.6 GPa. Each 1% of volume changes a by 0.44%, b by 0.36% and c by 0.21%.", "The r²SCAN gap changes by −54 meV when squeezed and by +48 meV when stretched, so dE/d ln V is 2.55 eV and dE/dP is −40.1 meV per GPa.", "The gap stays direct, so the least direct gap has nearly the same slope.", "The remaining notes are on the crystal's structure and ground state.", "Another structure of this formula, one from the Materials Project in space group P-3m1, lies 18 meV per atom below the crystal."]}, "run_times": {"this_property": ["r²SCAN relaxation in a fixed cell, 6 runs (16 atoms, 112 k-points): from 23 s (2 steps) to 49 s (5 steps) on 16 vCPUs (AMD EPYC), summing to 3.4 min.", "r²SCAN single point with band energies, 3 runs (16 atoms, 24 k-points, bands at 39 k-points): 12 to 15 s each on 16 vCPUs (AMD EPYC), summing to 39 s.", "Together these used 65 vCPU-minutes."]}}